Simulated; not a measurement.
{"formula": "CH4BaN6O4", "space_group": "P-1", "property": "spin–orbit splittings at the band edges", "method": {"name": "r²SCAN with spin–orbit coupling", "program": "dft", "known_error": "In our tests on 11 semiconductors with no atom heavier than tellurium, r²SCAN's split-off energies were typically 5% under the measured ones (in Carrier and Wei, arXiv:cond-mat/0403409), while its gaps are usually too narrow, and its spin splittings have had only one test against measurement (Sakano et al., arXiv:1205.3005)."}, "notes": ["The bands, and so the gap, were made self-consistent with spin–orbit coupling, with no atom moved.", "The crystal has an inversion, which with time reversal keeps every level twofold, so no band's spins are split.", "Coordinates of k are in the reciprocal axes of the conventional cell.", "The remaining notes are on the crystal's structure and ground state.", "The gap in r²SCAN+rVV10 is typically 20 to 30% too narrow, by our tests."], "values": {"r²SCAN_gap_without_the_coupling_eV": 3.39, "r²SCAN_gap_with_the_coupling_eV": 3.39, "valence_top_at": "zone-boundary point k = (0.5, 0, 0)", "conduction_bottom_at": "zone-boundary point k = (0.5, 0, 0)", "valence_spin_splitting_meV": 0, "valence_spin_splitting_coefficient_α_eV_Å": 0, "conduction_spin_splitting_meV": 0, "conduction_spin_splitting_coefficient_α_eV_Å": 0}, "structure": {"cell": {"a": 6.569, "b": 7.137, "c": 8.177, "alpha": 103.29, "beta": 98.14, "gamma": 113.06}, "sites": [["Ba", "2i", 0.1592, 0.1315, 0.2986], ["C", "2i", 0.2481, 0.4778, 0.9305], ["O", "2i", 0.2148, 0.9307, 0.5551], ["O", "2i", 0.2217, 0.9846, 0.961], ["O", "2i", 0.2279, 0.5694, 0.3581], ["O", "2i", 0.3466, 0.801, 0.2169], ["N", "2i", 0.1771, 0.3079, 0.7876], ["N", "2i", 0.2003, 0.4431, 0.0825], ["N", "2i", 0.2606, 0.3893, 0.6667], ["N", "2i", 0.2606, 0.6088, 0.2173], ["N", "2i", 0.3699, 0.6597, 0.898], ["N", "2i", 0.3754, 0.5979, 0.7318], ["H", "2i", 0.2256, 0.7995, 0.496], ["H", "2i", 0.2668, 0.8683, 0.9566], ["H", "2i", 0.3611, 0.0222, 0.6411], ["H", "2i", 0.3674, 0.1109, 0.9795]], "relaxed_in": "r²SCAN+rVV10", "starting_structure": "a calculated one from the Materials Cloud three-dimensional crystals database, as copied in the data set Massive Atomic Diversity"}, "ground_state": {"method": "r²SCAN+rVV10", "program": "dft", "energy_above_hull_meV_per_atom": 362, "magnetic_order": "none"}, "notes_on_the_results": {"notes": ["Without the coupling, neither edge is a threefold level that lies clear of the other bands, so no split-off energy is given."]}, "run_times": {"this_property": ["r²SCAN single point, 2 runs (32 atoms): 7 s (36 k-points) and 16 s (140 k-points) on 16 vCPUs (AMD EPYC).", "r²SCAN single point with band energies, 3 runs (32 atoms, 36 k-points): from 10 s (bands at 38 k-points) to 17 s (bands at 129 k-points) on 16 vCPUs (AMD EPYC), summing to 38 s.", "r²SCAN+SOC single point with band energies (32 atoms, 36 k-points, with a search for the band edges over many further k-points): 22 s on 16 vCPUs (AMD EPYC).", "Together these used 22 vCPU-minutes."]}}